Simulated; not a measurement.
{"formula": "K3GdI6", "space_group": "C2", "property": "band gap", "method": {"name": "HSE06, without phonons or spin–orbit coupling, but for the values that name the coupling", "program": "dft", "known_error": "In our tests on ten ionic halides to which it gave 4 to 6 eV, HSE06 was 1.1 to 2.6 eV narrower than the measured band gap."}, "notes": ["The least direct gap is taken within one spin.", "That is with the moments along c, and is only an estimate, since a magnet's band edges may be other states in the two methods.", "Coordinates of k are in the reciprocal axes of the conventional cell.", "The remaining notes are on the crystal's structure and ground state.", "r²SCAN+rVV10 can choose the wrong magnetic order, or give one to a crystal that really has none."], "caution": "The crystal's structure or ground state is in some doubt; see the notes after the results.", "values": {"band_gap_eV": 4.25, "gap_type": "indirect", "valence_top_at": "Γ", "conduction_bottom_at": "zone-boundary point k = (0, 1, 0)", "least_direct_gap_eV": 4.37, "least_direct_gap_at": "zone-boundary point k = (0, 1, 0)", "band_gap_with_spin_orbit_eV": 3.81}, "structure": {"cell": {"a": 8.472, "b": 14.386, "c": 8.153, "beta": 111.08}, "sites": [["K", "2a", 0, 0, 0], ["K", "2a", 0, 0.329, 0], ["K", "2b", 0, 0.8458, 0.5], ["Gd", "2a", 0, 0.6628, 0], ["I", "4c", 0.2109, 0.6625, 0.7628], ["I", "4c", 0.2326, 0.8122, 0.2353], ["I", "4c", 0.2315, 0.5147, 0.2396]], "relaxed_in": "r²SCAN+rVV10", "starting_structure": "a calculated one, made by putting other elements into a structure from the Materials Project or the Crystallography Open Database and relaxing it with the learned potential PET-OMat"}, "ground_state": {"method": "r²SCAN+rVV10", "program": "dft", "energy_above_hull_meV_per_atom": 40, "band_gap_eV": 2.74, "band_gap_with_spin_orbit_eV": 2.3, "magnetic_order": "ferromagnetic", "kind_of_order_is_decided_in_this_method": false}, "notes_on_the_results": {"notes": ["Both edges belong to the majority spin.", "The gap with spin–orbit coupling is HSE06's, less the 0.44 eV that the coupling takes from the gap in r²SCAN+rVV10 on this structure.", "The remaining notes are on the crystal's structure and ground state.", "The magnetic order is undecided, since the lowest states are too close to rank with confidence. The spins lie 8.2 Å or more apart and hardly couple, so they would be paramagnetic at all but the lowest temperatures."]}, "run_times": {"this_property": ["HSE06 single point with band energies (10 atoms, 3×3×3 k-mesh, bands at 5 k-points, spin-polarised): 68 s on 16 vCPUs (Intel Xeon)."]}}